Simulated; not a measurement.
{"step": "CCCCC* → CCC* + C2*", "face": "CoAl(110)", "about": "Part of a network of reactions for the thermal atomic layer deposition of CoAl on itself. The slab was cut from the crystal at rev-vdW-DF2's lattice (a = 2.839 Å), and is 6.2 Å thick, with its lowest 50% of atoms held and Al and Co outermost. It's the face that NiAl and RhAl have lowest in rev-vdW-DF2, and its surface energy is 5% above that of CoAl's own lowest, (210), at the middle of the film's range of chemical potentials. In rev-vdW-DF2's tests of this slab with Cl, CO and an adatom, a finer k-mesh than the energies' moved an energy of adsorption by up to 0.02 eV (0.8%), a wider cell (where the site was the same) by 0.006 eV (0.3%), and more held layers by 0.04 eV (1.9%), where the percentages are of those energies' mean size. The clean slab has no moment in rev-vdW-DF2, but r²SCAN+rVV10 has a magnetic state that is 41 meV an atom lower, which isn't used.", "method": "Plane-wave PAW DFT in our DFT code. rev-vdW-DF2 made the structures and vibrations, from starts that learned potentials proposed, and r²SCAN+rVV10, optB88-vdW and RPBE are single points on those structures. optB88-vdW is close kin to rev-vdW-DF2, so their agreement shows little, and RPBE has no dispersion, so it binds large fragments too weakly. A star marks what is adsorbed. Each fragment is alone in its cell on a clean face, where a film that grows is crowded and rough. Energies are electronic, with no zero-point energy unless they say so. The slab is Al32Co32, with its lowest 32 atoms held, in a cell of 0.91 nm² by 22.5 Å, with a dipole correction. Its k-mesh is 2×2 shifted for structures and 3×3 shifted for energies, which are extrapolated from a Gaussian smearing of 0.2 eV. Each energy had a search for lower electronic states. rev-vdW-DF2's also tested for a magnet, and the other methods have spin only where it found one. Wavenumbers are with the slab held still, so by the reduced mass the stretch of a bond to one of its atoms is too low, by up to about half where that atom is much the lighter. Reactants and products are each at their lowest found, and apart, from runs that aren't among those timed here. Atoms count as bonded within 1.22 times the sum of their covalent radii plus 0.1 Å, and hollows of different stacking aren't told apart.", "search": "The learned potential PET-MAD began 18 scans and 40 guesses with the bonds half made, and refined the lowest, which it also tried at 24 other places. Another learned potential climbed from 32 copies of the lowest tops. DFT tried 3 of the lowest paths, and a lower one may exist. Moves between sites and conformers are taken to be faster than the step. One calculator jumped between all these structures, which is the likely cause of any warning on its trajectory's energy.", "known_errors": ["Against 15 barriers of small molecules on Ru, Rh, Ir and NiAl, derived from measurements (three are those of functionals that match molecular beams, one of them RPBE), the mean absolute error was 0.41 eV (46% of the mean size) in rev-vdW-DF2, 0.50 (55%) in r²SCAN+rVV10, 0.35 (39%) in optB88-vdW and 0.16 (18%) in RPBE. On average rev-vdW-DF2 put the 7 from the gas 0.56 eV (77%) too low, the 5 splittings on the surface 0.29 eV (31%) too low and the 3 recombinations 0.28 eV (22%) too high. In rev-vdW-DF2, 29 differences between them of over 0.2 eV (0.87 on average) were 58% off, and 86% had the right sign. So rev-vdW-DF2 missed our pass mark (0.2 eV and 25%, with differences under 50% off and 85% right in sign). RPBE met it. Trends between faces are barely tested. No measured case had a halogen, a precursor or a large ligand, or was on Mo or a silicide.", "No measured case had B, Si, P, a bare cluster or a C–C scission, and the error in an energy of formation grows with each atom.", "A random 162 steps were searched again on PET-MAD alone, about three times as hard and from another seed. In rev-vdW-DF2 its top was over 0.1 eV lower (about 14% of a typical barrier) in 24, and that much higher in 11. Only 10 of the lower ones were converged saddles that lead to the products, and those were at most 0.5 eV lower.", "As a test of the program alone, VASP made r²SCAN+rVV10 single points on the same structures for 1099 steps of smaller fragments without spin. Its barriers differed from our DFT code's by a mean 0.004 eV (0.6% of their mean size), and by at most 0.03."], "outcome": "The top is a saddle that was converged on DFT's forces, with a negative curvature along its mode. DFT relaxations from its two sides gave the structures before and after it. Those could stop at 0.05 eV/Å, so either may be a shelf and no true minimum.", "top_above_the_reactants_eV": {"rev-vdW-DF2": 1.4, "r²SCAN+rVV10": 1.37, "optB88-vdW": 1.44, "RPBE": 1.3, "range": "0.14 eV, 10% of their mean size (0.07 eV without RPBE)"}, "reaction_energy_eV": {"rev-vdW-DF2": 0.12, "r²SCAN+rVV10": 0.07, "optB88-vdW": 0.07, "RPBE": 0.06, "range": "0.06 eV, of values near zero (0.05 eV without RPBE)", "signs": "agree"}, "rates": {"about": "By transition-state theory, at kT/h over the highest in free energy of the top and the two sides, with no tunnelling, diffusion or count of equivalent paths. Where two fragments meet, a constant is per site, and is to be multiplied by both coverages. The adsorbate's atoms vibrate harmonically on a rigid slab, with imaginary modes and those under 50 cm⁻¹ raised to that, which understates the entropy of what is loosely bound.", "°C": [200, 300, 400], "forward": {"rev-vdW-DF2_zero_point_change_to_the_top_eV": -0.06, "rev-vdW-DF2_prefactor_over_the_top_at_300_°C_per_s": "7.4e+12", "log10_rate_constant_per_s": {"rev-vdW-DF2": [-1.5, 1.1, 2.9], "r²SCAN+rVV10": [-1.1, 1.3, 3.1], "optB88-vdW": [-1.9, 0.7, 2.6], "RPBE": [-0.4, 2.0, 3.6], "range": [1.5, 1.3, 1.0], "range_without_RPBE": [0.8, 0.6, 0.5]}}, "backward": {"rev-vdW-DF2_zero_point_change_to_the_top_eV": -0.03, "rev-vdW-DF2_prefactor_over_the_top_at_300_°C_per_s": "6.0e+12", "log10_rate_constant_per_s": {"rev-vdW-DF2": [-0.6, 1.8, 3.4], "r²SCAN+rVV10": [-0.8, 1.6, 3.2], "optB88-vdW": [-1.5, 1.0, 2.8], "RPBE": [-0.2, 2.1, 3.7], "range": [1.3, 1.1, 0.9], "range_without_RPBE": [0.9, 0.8, 0.6]}}}, "in_rev-vdW-DF2": {"apart": {"CCCCC*": "C to 1 Al and 2 Co (×3); C to 1 Co (×2)", "C2*": "C to 1 Al and 2 Co (×2)", "CCC*": "C to 1 Al and 2 Co (×2); C to 1 Co"}, "along_the_path": {"before": {"eV_against_the_top_on_the_structures_mesh": -0.72, "parting_C2–C3_Å": 1.4, "bonded": "C to 2 Al and 1 Co; C to 1 Al and 1 Co; C to 1 Al and 2 Co (×2); C to 1 Co"}, "top": {"eV_against_the_top_on_the_structures_mesh": 0.0, "parting_C2–C3_Å": 1.91, "bonded": "C to 2 Al and 1 Co (×2); C to 1 Al and 2 Co (×2); C to 1 Co"}, "after": {"eV_against_the_top_on_the_structures_mesh": -0.72, "parting_C2–C3_Å": 2.77, "bonded": "C to 2 Al and 1 Co (×2); C to 1 Al and 2 Co (×2); C to 1 Co"}}, "at_the_top": {"bonds_to_the_slab_Å": {"C1–Co(s)": [1.88], "C1–Al(s)": [2.05, 2.18], "C2–Co(s)": [1.89], "C2–Al(s)": [2.18, 2.33], "C3–Co(s)": [1.88, 2.06], "C3–Al(s)": [2.25], "C4–Co(s)": [1.98], "C5–Co(s)": [1.87, 2.0], "C5–Al(s)": [2.25]}, "own_bonds_Å": {"C1–C2": 1.32, "C2–C3": 1.91, "C3–C4": 1.36, "C4–C5": 1.35}, "bader_charge_e": -2.92, "bader_charges_e": {"C1": -0.82, "C2": -0.58, "C3": -0.55, "C4": -0.28, "C5": -0.69}, "work_function_eV": {"clean": 5.0, "with_it": 5.11}, "d_band_centre_of_the_bonded_atoms_when_clean_eV": -0.72, "moment_of_the_cell_μB": 0.45, "largest_move_of_a_slab_atom_Å": 0.31, "wavenumbers_cm-1": "452i 173 271 304 348 351 426 450 468 475 503 532 1140 1399 1478", "structure_Å": "C1 0.00 0.00 1.21; C2 1.13 -0.68 1.31; C3 3.03 -0.53 1.22; C4 3.80 0.51 1.63; C5 4.54 1.56 1.21; Al(s) 1.17 0.84 -0.25; Al(s) -0.46 -1.72 -0.04; Co(s) -1.23 0.66 -0.05; Co(s) 2.11 -1.62 0.00; Al(s) 4.54 -1.72 0.05; Co(s) 3.52 0.76 -0.31; Al(s) 6.18 0.58 0.02; Co(s) 5.19 2.81 -0.01"}}, "doubts": ["Some of these results are doubtful; see the notes after them."], "notes_on_the_results": {"doubts": ["C2* had the program's warning on its electronic state: unconfirmed nonmagnetic state.", "CCC* has a moment, but r²SCAN+rVV10 would make the whole slab a magnet. So that method ran without spin, and its energy includes rev-vdW-DF2's change with spin, of -0.00 eV.", "CCC* had the program's warning on its electronic state: unconfirmed state.", "The top has a moment, but r²SCAN+rVV10 would make the whole slab a magnet. So that method ran without spin, and its energy includes rev-vdW-DF2's change with spin, of -0.00 eV."]}, "run_times": ["a search for a fragment's poses with the learned potential PET-MAD (69 atoms): 528 s on 16 vCPUs (AMD EPYC).", "a search for a step's saddles with the learned potential PET-MAD (69 atoms): 264 s on 16 vCPUs (AMD EPYC).", "rev-vdW-DF2 search for a saddle and its ends in our DFT code, with the learned potential PET-MAD choosing the steps (69 atoms): 377 s on 16 vCPUs (AMD EPYC).", "rev-vdW-DF2 relaxation of a slab in our DFT code (64 atoms): 17 s on 16 vCPUs (AMD EPYC).", "rev-vdW-DF2 single point on a slab in our DFT code, with a search for lower electronic states, 4 runs (64 to 69 atoms): 11 to 522 s each on 16 vCPUs (AMD EPYC).", "r²SCAN+rVV10 single point on a slab in our DFT code, with a search for lower electronic states, 2 runs (64 to 69 atoms): 62 to 66 s each on 16 vCPUs (AMD EPYC).", "optB88-vdW single point on a slab in our DFT code, with a search for lower electronic states, 2 runs (64 to 69 atoms): 23 to 958 s each on 16 vCPUs (AMD EPYC, Intel Xeon).", "RPBE single point on a slab in our DFT code, with a search for lower electronic states, 2 runs (64 to 69 atoms): 15 to 306 s each on 16 vCPUs (AMD EPYC).", "searches for saddles and their ends with a learned potential, and not DFT (69 atoms): 16 s on one shared H100.", "rev-vdW-DF2 force constants of an adsorbate by finite differences in our DFT code (69 atoms): 206 s on 16 vCPUs (AMD EPYC)."]}